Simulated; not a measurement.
{"formula": "Cs2AgVSe4", "space_group": "Fddd", "property": "refractive index and optical absorption", "method": {"name": "r²SCAN+rVV10 by independent particles, moved to HSE06's gap, without excitons, local fields, phonons or spin–orbit coupling", "program": "dft", "known_error": "In our tests on 54 crystals with direct gaps over 1.2 eV, it missed the refractive index measured below the gap by 3% on average, while Abbe numbers were about a quarter too high, and absorption near the edge was often only half the measured."}, "notes": ["The onsets share the error of HSE06's gap. In our tests on nine compounds of Cu with an early transition metal, HSE06 was usually too wide, by 0.3 eV on average, and in two such oxides of Ag it was within 0.25.", "Coordinates of k are in the reciprocal axes of the conventional cell.", "The remaining notes are on the crystal's structure and ground state.", "r²SCAN+rVV10 puts Cu's and Ag's filled d levels too high, so such a compound's gap is typically 0.6 to 1.1 eV too narrow, and can close."], "structure": {"origin_choice": 2, "cell": {"a": 5.996, "b": 14.317, "c": 24.675}, "sites": [["Cs", "16g", 0.125, 0.125, 0.4434], ["Ag", "8a", 0.125, 0.125, 0.125], ["V", "8b", 0.125, 0.125, 0.625], ["Se", "32h", 0.0846, 0.2798, 0.9304]], "relaxed_in": "r²SCAN+rVV10", "starting_structure": "a calculated one, made by putting other elements into a structure from the Materials Project or the Crystallography Open Database and relaxing it with the learned potential PET-OMat"}, "values": {"refractive_index_at_long_wavelengths": 2.32, "electronic_permittivity": 5.37, "refractive_index_at_589_nm": 2.7, "refractive_index_at_589_nm_by_polarisation": {"along a": 2.8, "along b": 2.67, "along c": 2.62}, "birefringence_at_long_wavelengths": 0.137, "birefringence_at_589_nm": 0.18, "abbe_number": null, "onset_of_direct_absorption_at_1_per_μm_eV": 2.25, "onset_above_band_gap_eV": 0.24, "onset_of_direct_absorption_at_10_per_μm_eV": 2.44, "direct_absorption_at_589_nm_per_μm": 0, "efficiency_of_an_ideal_solar_cell_0.5_μm_thick_by_direct_absorption_percent": 15.3}, "ground_state": {"method": "r²SCAN+rVV10", "program": "dft", "energy_above_hull_meV_per_atom": 0, "magnetic_order": "none"}, "notes_on_the_results": {"notes": ["Every transition is moved up by 0.72 eV, which makes the least direct gap 2.23 eV, as in HSE06. The band gap in HSE06 is 2.01 eV, and without phonons nothing is absorbed between the two.", "The transition across r²SCAN+rVV10's least direct gap, at a point near k = (0.49, 0, 0), is weak: its Kane energy 2|p|²/m is 0.15 eV, as a mean over polarisations (0.00 along a, 0.41 along b and 0.05 along c). That is summed over the 2 transitions within about 0.03 eV of the lowest. The first transition at that point whose mean Kane energy is 1 eV or more lies 2.21 eV higher.", "Some polarisation reaches 1 per μm at 2.23 eV, and at 2.35 eV all of them do, a spread of 0.12 eV. By axis, it is first reached at 2.35 eV along a, 2.23 eV along b and 2.28 eV along c.", "Up to 9 eV, the mean ε₂, smoothed by 0.1 eV, has 5 peaks, of which the lowest in energy and the most prominent are 4.4 at 3.0 eV, 4.7 at 3.9 eV, 5.6 at 4.7 eV and 4.0 at 6.4 eV.", "The mean index rises by 0.4411 from 656 to 486 nm, for an Abbe number of 3.9, which doesn't count, since the crystal absorbs at or near those wavelengths.", "Sunlight (AM1.5G) offers 14.4 mA/cm² above the band gap of 2.01 eV, of which a film 500 nm thick on a mirror, with no reflection at its front, absorbs 9.8 by direct transitions. With only the radiative loss of a perfect absorber with that gap, a film's efficiency would be 15.3%."]}, "run_times": {"this_property": ["HSE06 single point with band energies (16 atoms, 45 k-points, bands at 6 k-points): 54 s on 32 vCPUs (Intel Xeon).", "r²SCAN+rVV10 single point with independent-particle optics (16 atoms, 40 k-points, 215 bands, k·p interpolation between the k-points): 3.0 min on 4 vCPUs (Intel Xeon).", "r²SCAN+rVV10 single point with independent-particle optics (16 atoms, 40 k-points, 1 k-point for the optics, 42 empty bands): 96 s on 4 vCPUs (Intel Xeon).", "Together these used 47 vCPU-minutes."]}}